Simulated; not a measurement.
{"formula": "Rh2Ga2Ge", "space_group": "P-3m1", "property": "plasma frequency and Fermi velocity", "method": {"name": "r²SCAN", "program": "The DFT code and BoltzTraP2 26.3.1", "known_error": "In our tests on 28 metals, its plasma frequencies missed the measured ones by 13% in the median and were mostly too high, most of all in the magnets Fe and FeSn, at 1.7 and 2.6 times the measured."}, "notes": ["BoltzTraP2 interpolated the bands from 306 irreducible k-points. The sums over the Fermi surface are at 300 K, without spin–orbit coupling. The plasma frequency is Drude's, unscreened. All electrons are taken to have one mean free path λ, which isn't calculated. Correlations that make electrons heavier are left out."], "structure": {"cell": {"a": 4.132, "c": 5.244}, "sites": [["Rh", "2d", "1/3", "2/3", 0.1508], ["Ga", "2d", "1/3", "2/3", 0.6306], ["Ge", "1a", 0, 0, 0]], "relaxed_in": "r²SCAN", "starting_structure": "a calculated one from the Alexandria database"}, "values": {"plasma_frequency_eV": 5.76, "rms_fermi_velocity_1e5_m_per_s": 6.68, "resistivity_times_mean_free_path_1e-16_ohm_m2": 10.1, "lowest_plasma_frequency_eV": 4.77, "highest_plasma_frequency_eV": 6.2, "resistivity_times_mean_free_path_along_best_axis_1e-16_ohm_m2": 8.94, "resistivity_times_mean_free_path_along_worst_axis_1e-16_ohm_m2": 13.9}, "ground_state": {"method": "r²SCAN", "program": "dft", "energy_above_hull_meV_per_atom": 82, "magnetic_order": "none"}, "notes_on_the_results": {"notes": ["The plasma frequency is 6.20 eV in the ab plane and 4.77 along c, with a root mean square of 5.76. On their own k-mesh, these sums have 0.44 states per eV and atom at the Fermi level.", "The resistivity times λ is 8.94 × 10⁻¹⁶ Ω m² in the ab plane and 13.9 along c, with a harmonic mean of 10.1."]}, "run_times": {"this_property": ["r²SCAN single point with band energies, 3 runs (5 atoms, 800 k-points): from 9 s (bands at 320 k-points) to 21 s (bands at 306 k-points) on 4 vCPUs, summing to 47 s.", "BoltzTraP2, band interpolation and Boltzmann transport, 2 runs (5 atoms, 3 bands): 7 s (101 irreducible k-points) and 7 s (306 irreducible k-points) on 4 vCPUs (Intel Xeon).", "Together these used 4.1 vCPU-minutes."]}}